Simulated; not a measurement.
{"formula": "TlPuS2", "space_group": "P6_3/mmc", "property": "effective masses", "method": {"name": "r²SCAN+rVV10 without spin–orbit coupling or phonons, as the bare bands' conductivity masses, averaged over each edge's carriers at 300 K", "program": "The DFT code and BoltzTraP2 26.3.1", "known_error": "We have no test on magnets or on bands as narrow as its electrons', whose masses depend strongly on the functional, and whose real carriers often hop as small polarons."}, "notes": ["A carrier's mass is the harmonic mean over directions.", "The distance to the next band is the least at one k-point, among the states within 0.1 eV of the edge.", "The masses are averaged over magnetic domains.", "The moments are held in their order, which a real crystal may have lost at 300 K. Another order, even of nearly the same energy, can halve or double a heavy mass.", "Values are capped at 50 mₑ. A heavier mass is only rough, and the interpolation's noise can make it far too light.", "In reality an actinide's 5f bands are much changed by spin–orbit coupling and by correlation, which are left out, so the figures for any edge that is made of them are only a rough guide.", "Coordinates of k are in the reciprocal axes of the conventional cell.", "The remaining notes are on the crystal's structure and ground state.", "A partly filled 5f shell has several states in r²SCAN, and a calculation can end in one that is up to 0.1 eV per atom above the lowest, with another gap and another ranking of the magnetic orders.", "r²SCAN puts the filled 5f levels of plutonium too high and the empty ones too low, so the real gap may be much wider than r²SCAN's.", "r²SCAN+rVV10 can choose the wrong magnetic order, or give one to a crystal that really has none."], "caution": "Some of these results are doubtful; see the notes after them.", "values": {"electron_mass_mₑ": 3.6, "electron_masses_by_direction_mₑ": {"in the ab plane": 2.6, "along c": 15}, "electron_density_of_states_mass_mₑ": 3.8, "effective_density_of_conduction_states_at_300_K_per_cm3": 1.8e+20, "conduction_bottom_at": "near k = (0.33, 0.33, 0.5)", "distance_to_the_next_conduction_band_of_its_spin_eV": 0.02, "hole_mass_mₑ": 0.78, "hole_masses_by_direction_mₑ": {"in the ab plane": 0.52, "along c": "over 50"}, "hole_density_of_states_mass_mₑ": 1.3, "effective_density_of_valence_states_at_300_K_per_cm3": 3.6e+19, "valence_top_at": "Γ", "distance_to_the_next_valence_band_of_its_spin_eV": 0.51}, "structure": {"cell": {"a": 4.104, "c": 14.766}, "sites": [["Tl", "2c", "1/3", "2/3", 0.25], ["Pu", "2a", 0, 0, 0], ["S", "4f", "1/3", "2/3", 0.6008]], "relaxed_in": "r²SCAN+rVV10", "starting_structure": "a calculated one from the Alexandria database"}, "ground_state": {"method": "r²SCAN+rVV10", "program": "dft", "energy_above_hull_meV_per_atom": 0, "magnetic_order": "antiferromagnetic", "kind_of_order_is_decided_in_this_method": false}, "notes_on_the_results": {"notes": ["Holes, whose edge lies at Γ: 0.52 mₑ in the ab plane and 1000 along c, with a harmonic mean of 0.78. Their density-of-states mass, with all bands and valleys, is 1.28 mₑ. At the edge's own wavevector, the next band of its spin lies 0.61 eV lower. Among the states within 0.1 eV of the edge, that vertical distance falls to about 0.51 eV.", "The gap of these bands, 0.25 eV, is well under HSE06's, 1.69, so their edges may be other states than the real ones, or have other shapes.", "The remaining notes are on the crystal's structure and ground state.", "The ground state's moments on plutonium are the spins alone, without the orbital moments that spin–orbit coupling brings. The real moments on plutonium, and their order, may be quite different, or they may vanish.", "The magnetic order is undecided, since the lowest states are too close to rank with confidence.", "The gap depends on the order: in r²SCAN+rVV10 and on the same k-points, another state, with a net moment of 5.0 μB per formula unit, has a gap that is 0.13 eV narrower.", "A distortion to a lower symmetry strains the crystal by up to 0.7% and shifts atoms by up to 0.02 Å, which is averaged out in the structure that is given."]}, "run_times": {"this_property": ["r²SCAN+rVV10 single point with band energies, 6 runs (8 atoms, 200 k-points, spin-polarised): from 50 s (bands at 206 k-points) to 98 s (bands at 320 k-points) on 16 vCPUs (Intel Xeon), summing to 7.1 min.", "BoltzTraP2, band interpolation and Boltzmann transport (8 atoms, 8 bands, 544 irreducible k-points): 17 s on 4 vCPUs (Intel Xeon).", "Together these used 1.9 vCPU-hours."]}}